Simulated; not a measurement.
{"formula": "Fe6Co", "space_group": "R-3", "property": "relaxed structure and formation energy", "method": {"name": "r²SCAN", "program": "dft", "known_error": "On magnetic metals in our tests, it missed measured formation enthalpies by 0.08 eV per atom and volumes by 2% on average. Its competing phases and elements may have used any of our builds. Put on one zero, their energies agreed within 0.13 meV per atom in nine of ten, but about one magnetic run in fifty ended in another state."}, "notes": ["A learned potential took the relaxation's first steps, and DFT finished it. No distortion of lower symmetry was looked for, except any that an order of spins or orbitals brings, so the crystal may be unstable against one.", "The hull is built from a list of measured and predicted phases of these elements, in the same method. Most of those were relaxed by a learned potential and then loosely by DFT, which in a few left the potential's cell as it was.", "In our tests the cohesive energies of 22 transition metals missed by 0.4 eV per atom on average, and a compound carries its elements' errors in proportion.", "The states at the Fermi level are averaged over about 0.1 eV.", "The formation energy is relative to ferromagnetic bcc Fe and ferromagnetic fcc Co (lower in r²SCAN than its usual form).", "r²SCAN puts the magnetic metals Cr, Fe and Co too low in energy beside many of their compounds, so one that has been made can seem unstable, most of all where that element is among its competing phases. In our tests, the formation energies of CoSb, Co₂P, Zr₂Co, HfCo₂, FeGe, FeSi and Cr₃Si lay about 0.1 to 0.2 eV per atom above measured ones, but those of Pt's alloys with Cr or Fe (CrPt₃, FePt, FePt₃ and Fe₃Pt) lay about as far below.", "r²SCAN can give a metal moments that are too large, or that the real one lacks, and can choose the wrong order."], "caution": "Some of these results are doubtful; see the notes after them.", "values": {"formation_energy_eV_per_atom": -0.059, "energy_above_hull_meV_per_atom": 19, "cohesive_energy_eV_per_atom": 4.73, "band_gap_eV": 0.0, "states_at_fermi_level_per_eV_per_atom": 0.64, "unenhanced_sommerfeld_coefficient_mJ_per_K2_per_mol_of_atoms": 1.5, "density_g_per_cm3": 8.08, "volume_Å3_per_atom": 11.57, "magnetic_order": "ferromagnetic", "kind_of_order_is_decided_in_this_method": true, "net_moment_μB_per_formula_unit": 17.67, "dimensions_of_bonding": 3, "is_polar": false, "nearest_neighbours_Å": {"Fe–Co": 2.45}, "neighbours": {"Fe": "2 Co at 2.45 and 2.85 Å and 12 Fe (7 at 2.46 to 2.48 and 5 at 2.82 to 2.88 Å)", "Co": "12 Fe (6 at 2.45 and 6 at 2.85 Å) and 2 Co at 2.48 Å"}, "lowest_mixture_of_other_formulas": [{"formula": "Fe4Co", "space_group": "I4/mmm", "share_of_atoms": 0.714, "formation_energy_eV_per_atom": -0.109, "structure_is_from": "Alexandria"}, {"formula": "Fe", "share_of_atoms": 0.286}], "energy_above_that_mixture_meV_per_atom": 19}, "structure": {"cell": {"a": 10.631, "c": 2.483}, "sites": [["Fe", "18f", 0.0476, 0.2372, 0.6741], ["Co", "3a", 0, 0, 0]], "relaxed_in": "r²SCAN", "before_relaxation": {"source": "a calculated one from the Alexandria database", "space_group": "R-3", "cell": {"a": 10.603, "c": 2.476}, "sites": [["Fe", "18f", 0.0477, 0.2379, 0.6685], ["Co", "3a", 0, 0, 0]]}}, "notes_on_the_results": {"notes": ["Another structure of this formula, one from Alexandria in space group R-3m, lies 11 meV per atom below the crystal. That structure has a formation energy of −0.070 eV per atom and 11.5 Å³ per atom, and is listed with 7 atoms in its primitive cell. On its own mesh of k-points, that structure's gap is zero in r²SCAN."]}, "run_times": {"relaxation_and_ground_state": ["The learned potential PET-OMat, first guess at the structure, which DFT may not use (7 atoms): 9 s on 4 vCPUs (AMD EPYC).", "r²SCAN single point, 5 runs (7 atoms): from 8 s (135 k-points, spin-polarised) to 24 s (640 k-points, spin-polarised, light settings) on 4 vCPUs (AMD EPYC), summing to 77 s.", "r²SCAN single point, 10 runs (spin-polarised): from 12 s (7 atoms, 640 k-points, light settings) to 84 s (28 atoms, 280 k-points) on 16 vCPUs (AMD EPYC), summing to 4.5 min.", "r²SCAN relaxation, 4 runs (spin-polarised): from 11 s (7 atoms, 540 k-points, 5 steps) to 79 s (28 atoms, 120 k-points, 7 steps) on 16 vCPUs (AMD EPYC), summing to 2.7 min.", "r²SCAN single point with band energies (7 atoms, 1,280 k-points, bands at 478 k-points, spin-polarised): 28 s on 16 vCPUs (AMD EPYC).", "Together these used 2.2 vCPU-hours."]}}